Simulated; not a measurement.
{"formula": "WCl6", "space_group": "R-3", "property": "relaxed structure and ground state", "method": {"name": "B3LYP", "program": "dft", "in_general": "The crystal is relaxed with density functional theory in a plane-wave PAW code, using B3LYP, a hybrid functional that was fitted to molecules, with a fifth of exact exchange, with spin. DFT starts from a learned potential's guess (PET-MAD or PET-OMat) where that lies near the starting structure, and from the starting structure too where the guess goes far. A few collinear magnetic orders are tried wherever a moment survives, and the relaxation keeps the starting symmetry unless such an order lowers it. All this is at 0 K, for perfectly ordered crystals, without zero-point energy, spin–orbit coupling, a Hubbard U or long-range dispersion forces. Here r²SCAN relaxes each crystal first and searches its magnetic orders. B3LYP then relaxes it again on a coarser k-mesh, and its energy is corrected to the usual mesh by the change that r²SCAN shows between the two. In HSE06, where we tested it, that leaves an error of about 2 meV per atom in an insulator, and up to 20 in a metal. Where both functionals give a crystal no moments and a gap of over 0.15 eV, and r²SCAN shows that the coarser mesh displaces its structure, that is corrected in the same way."}, "caution": "Some of these results are doubtful; see the notes after them.", "structure": {"cell": {"a": 10.045, "c": 26.205}, "sites": [["W", "3a", 0, 0, 0], ["Cl", "18f", 0.0135, 0.1938, 0.0508]], "relaxed_in": "B3LYP", "starting_structure": "a measured one from the Crystallography Open Database", "before_relaxation": {"space_group": "R-3", "cell": {"a": 6.088, "c": 16.68}, "sites": [["W", "3a", 0, 0, 0], ["Cl", "18f", 0, 0.295, 0.08]]}}, "values": {"volume_Å3_per_atom": 109.05, "density_g_per_cm3": 0.86, "formation_energy_eV_per_atom": -0.953, "band_gap_eV": 3.48, "least_direct_gap_eV": 3.48, "magnetic_order": "none"}, "measured": ["The calculation began from the structure of COD 1537510 (Recueil des Travaux Chimiques des Pays-Bas et de la Belgique 62, 197, 1943)."], "notes_on_the_results": {"notes": ["Relaxed WCl₆: space group R-3, 7 atoms in the primitive cell, 109.05 Å³ per atom, 0.86 g/cm³", "Neighbours: W has 6 Cl at 2.31 Å [WCl₆ octahedron]. Cl has 1 W at 2.31 Å.", "The strongest bonds, judged by their lengths, form separate WCl₆ groups, and the shortest contact between those is Cl–Cl at 6.83 Å.", "Formation energy: −0.953 eV per atom, from bcc W (space group Im-3m) and Cl₂ molecules.", "Magnetism: no moments.", "r²SCAN had relaxed the crystal to 27.62 Å³ per atom.", "Band gap (B3LYP): 3.48 eV, direct, at Γ. The valence bands are as high at the zone-boundary point k = (0, 0.5, 1), to within 0.01 eV. On this structure r²SCAN's gap is 2.34 eV, and direct. Here k is in the reciprocal axes of the conventional cell."], "on_the_method": {"caveats": ["Its layers, chains or molecules are all but unbound in this functional, so its volume probably depends on where the relaxation stopped."]}}, "run_times": {"this_calculation": ["r²SCAN single point, 3 runs (7 atoms): from 5 s (4×4×4 k-mesh, spin-polarised) to 9 s (4×4×4 k-mesh) on 4 vCPUs (AMD EPYC), summing to 19 s.", "r²SCAN relaxation (7 atoms, 4×4×4 k-mesh, 7 steps): 7 s on 4 vCPUs (AMD EPYC).", "r²SCAN relaxation (7 atoms, 6×6×6 k-mesh, 2 steps): 7 s on 16 vCPUs (Intel Xeon).", "B3LYP relaxation, 2 runs (7 atoms): 12 s (2×2×2 k-mesh, 2 steps) and 3.1 min (3×3×3 k-mesh, 20 steps) on 16 vCPUs (Intel Xeon).", "r²SCAN single point with band energies, 2 runs (7 atoms, 16 k-points): 7 s (bands at 14 k-points) and 9 s (bands at 18 k-points) on 4 vCPUs (AMD EPYC).", "B3LYP single point with band energies (7 atoms, 16 k-points, bands at 1 k-point): 16 s on 16 vCPUs (Intel Xeon).", "Together these used 61 vCPU-minutes."]}}